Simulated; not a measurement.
{"material": "amorphous In₅₉Sn₃₁Al₁₀ oxide", "family": "amorphous oxide semiconductors", "design": {"base": "In", "second": "Sn", "second_percent": 31, "third": "Al", "third_percent": 10, "fourth": null, "fourth_percent": 0}, "nominal_atomic_percent": {"Al": 3.77, "In": 22.22, "O": 62.34, "Sn": 11.68}, "method": "One cell of this glass, which learned potentials quenched from the melt and DFT then relaxed. One cell's values scatter about the glass's. Springs kept the hot anions from pairing. So fast a quench leaves more disorder than a real glass has, and the composition may really crystallise or unmix. VASP then calculated the cells in r²SCAN+rVV10 at one k-point, without spin. A cell counts as relaxed if no force is over 0.15 eV/Å. A learned potential proposes how the ions follow a strain or a field, and directions in which it slides are pinned. That can leave one cell's modulus a fifth too high. The moduli are Voigt's averages, an upper bound. Neighbours are counted within 1.32 times the cation's usual distance to its three nearest anions, and their means are over the cations. The mean bond length averages each kind of bond's median. The formation energy is from the elements' crystals and molecules, whose runs had their own cutoff and k-meshes, with no correction. The electrons' responses are plain r²SCAN's. ε∞ is from our DFT code, by perturbation theory on a 3×3×3 mesh, with the cells as VASP had relaxed them. The ions' part of κ is VASP's, with Born charges from a finite field at one k-point. The spectrum is VASP's, of independent electrons on a 3×3×3 mesh, with the empty bands raised by HSE06's shift. Tauc's line is fitted where α is 30,000 to 200,000 per cm, and no gap is given where it ends well below the cells' lowest transitions. The index is at 633 nm, from our DFT code's ε∞, with that spectrum's dispersion.", "check_against_measurements": {"summary": "Against measurements on dense films and bulk glasses of oxides and oxynitrides, this method's mean error, and its root-mean-square error in a change, were: density 1% low and 5% (45 cases); Young's modulus 18% low and 21% (29 cases); index 1% high and 3% (34 cases); dielectric constant κ 3% low and 37% (76 cases); Tauc gap 13% low and 23% (31 cases, and 1 with no value). Over amorphous materials of all sorts, they were 1% high and 2% for 50 bond lengths, and 1% high and 13% for 53 coordination numbers. No formation energy or thermal conductivity was compared. Those cases had ε∞ from VASP's finite field at one k-point, so the index and κ with our DFT code's ε∞ haven't been compared with measurements.", "properties": {"density": {"bar": "met", "least_change_taken_as_resolved": "12%"}, "Young's modulus": {"bar": "missed, with an error in a change of 21% (23% among films), against a bar of 11% and 64% for predicting no change", "least_change_taken_as_resolved": "26%"}, "refractive index": {"bar": "missed, with an error in a change of 4.1% among films, against a bar of 3.5% and 19% for predicting no change", "least_change_taken_as_resolved": "7%"}, "dielectric constant κ": {"bar": "missed, with an error in a change of 37% (45% among films), against a bar of 15% and 90% for predicting no change", "least_change_taken_as_resolved": "57%"}, "mean bond length": {"bar": "missed, with an error in a change of 2.7% among films, against a bar of 2% and 22% for predicting no change", "least_change_taken_as_resolved": "4%"}, "mean coordination number": {"bar": "missed, with an error in a change of 13% (15% among films), against a bar of 10% and 69% for predicting no change", "least_change_taken_as_resolved": "17%"}}}, "atoms_in_the_cell": {"Al": 3, "In": 23, "O": 63, "Sn": 12}, "density_g_per_cm3": 6.522, "mean_coordination": 5.553, "mean_bond_length_angstrom": 2.101, "formation_energy_ev_per_atom": -1.875, "static_dielectric_constant": 17.358, "refractive_index": 2.137, "electronic_dielectric_constant": 4.304, "hse06_gap_between_levels_at_gamma_ev": 2.029, "failures": ["It gave no elastic constants. They came out unstable, which this method's noise can cause."], "structure_from_the_learned_potential": {"cubic_cell_side_angstrom": 10.974, "positions_angstrom": {"Al": [[7.19, 0.877, 1.078], [7.94, 1.23, 6.05], [8.614, 1.055, 8.783]], "In": [[9.68, 2.247, 0.319], [1.642, 0.599, 0.681], [7.255, 8.665, 5.113], [8.405, 8.924, 1.066], [5.342, 4.488, 4.432], [1.833, 8.122, 6.881], [10.669, 9.209, 9.365], [5.353, 8.669, 1.603], [0.066, 5.571, 9.98], [2.651, 10.412, 3.659], [5.508, 0.996, 4.375], [6.415, 3.658, 7.944], [3.778, 7.578, 4.126], [3.333, 4.233, 9.369], [9.176, 6.211, 7.278], [10.083, 10.826, 3.14], [4.748, 10.176, 6.812], [1.185, 5.228, 5.393], [10.855, 0.013, 6.085], [1.168, 2.466, 3.372], [2.166, 0.122, 8.65], [5.071, 10.94, 10.178], [4.762, 6.412, 6.918]], "O": [[3.378, 6.001, 10.567], [2.915, 6.649, 7.966], [0.359, 6.215, 3.74], [0.133, 7.022, 6.21], [9.586, 9.562, 5.074], [8.464, 10.791, 1.977], [4.356, 2.74, 4.805], [9.113, 1.196, 4.534], [1.638, 3.212, 5.336], [8.08, 2.41, 1.689], [7.26, 4.488, 3.449], [10.313, 4.484, 6.605], [0.859, 0.479, 4.28], [10.321, 8.857, 0.377], [6.182, 6.572, 1.053], [2.116, 8.704, 4.908], [7.871, 7.868, 7.052], [10.248, 4.232, 0.398], [2.865, 1.445, 2.382], [10.345, 7.074, 8.824], [10.849, 8.8, 2.841], [3.249, 5.901, 5.322], [7.204, 8.431, 2.814], [5.748, 1.757, 0.045], [1.562, 4.314, 2.504], [4.518, 9.43, 3.325], [5.812, 1.233, 2.427], [3.699, 0.314, 5.274], [6.156, 5.025, 6.37], [10.187, 3.636, 3.46], [9.076, 6.42, 1.85], [6.544, 10.126, 0.552], [4.521, 4.214, 2.355], [3.207, 0.813, 10.366], [1.184, 4.18, 8.852], [3.934, 0.957, 7.734], [6.781, 10.742, 5.655], [5.197, 8.295, 5.932], [0.685, 9.745, 7.524], [9.702, 2.51, 9.18], [3.266, 9.28, 8.103], [1.623, 8.348, 10.189], [7.909, 5.208, 8.727], [0.044, 1.416, 1.767], [8.858, 10.16, 8.651], [3.994, 3.71, 7.513], [6.006, 10.222, 8.488], [8.215, 0.985, 10.505], [0.502, 0.216, 9.925], [5.591, 6.508, 3.867], [1.314, 1.555, 7.242], [8.507, 6.957, 4.645], [7.259, 1.777, 7.731], [9.52, 1.237, 7.046], [3.042, 3.471, 0.309], [2.046, 9.866, 1.744], [2.962, 7.17, 2.155], [7.022, 2.439, 5.084], [0.859, 6.241, 0.85], [5.526, 4.444, 9.676], [5.524, 7.298, 8.846], [4.278, 9.029, 10.862], [7.839, 7.778, 10.259]], "Sn": [[2.996, 5.258, 1.457], [10.356, 7.788, 4.468], [10.627, 5.144, 2.166], [8.359, 2.835, 3.58], [4.428, 2.406, 1.409], [10.923, 2.968, 7.735], [3.474, 7.787, 9.589], [1.113, 8.213, 1.227], [3.184, 2.253, 6.352], [6.635, 6.065, 10.111], [7.343, 8.835, 8.674], [7.354, 6.373, 2.848]]}}, "structure_relaxed_by_dft": {"cubic_cell_side_angstrom": 10.948, "positions_angstrom": {"Al": [[7.187, 0.842, 1.035], [7.915, 1.258, 5.996], [8.606, 1.038, 8.721]], "In": [[9.673, 2.217, 0.28], [1.626, 0.613, 0.661], [7.301, 8.695, 5.142], [8.449, 8.827, 1.137], [5.476, 4.345, 4.436], [1.912, 7.958, 6.818], [10.666, 9.165, 9.296], [5.349, 8.705, 1.6], [10.909, 5.536, 9.943], [2.605, 10.407, 3.651], [5.45, 0.939, 4.299], [6.378, 3.631, 7.982], [3.75, 7.589, 4.127], [3.28, 4.358, 9.316], [9.114, 6.188, 7.223], [10.067, 10.828, 3.118], [4.774, 10.14, 6.785], [1.086, 5.195, 5.381], [10.871, 10.91, 6.102], [1.182, 2.481, 3.371], [2.192, 0.054, 8.63], [5.08, 10.936, 10.104], [4.798, 6.418, 6.919]], "O": [[3.47, 6.034, 10.647], [2.982, 6.517, 8.092], [0.345, 6.222, 3.723], [0.095, 6.997, 6.222], [9.544, 9.56, 5.086], [8.443, 10.74, 1.964], [4.334, 2.703, 4.803], [9.067, 1.206, 4.492], [1.649, 3.216, 5.35], [8.059, 2.387, 1.637], [7.314, 4.496, 3.397], [10.24, 4.44, 6.559], [0.835, 0.515, 4.282], [10.314, 8.853, 0.329], [6.157, 6.6, 1.095], [1.968, 8.722, 4.844], [7.819, 7.853, 7.061], [10.158, 4.225, 0.418], [2.859, 1.442, 2.372], [10.28, 7.052, 8.781], [10.712, 8.774, 2.784], [3.013, 6.179, 5.523], [7.151, 8.444, 2.889], [5.769, 1.771, 10.938], [1.563, 4.331, 2.517], [4.489, 9.449, 3.326], [5.788, 1.199, 2.359], [3.659, 0.298, 5.288], [6.161, 4.991, 6.381], [10.174, 3.649, 3.453], [9.018, 6.46, 1.85], [6.56, 10.078, 0.504], [4.544, 4.144, 2.352], [3.214, 0.824, 10.356], [1.143, 4.182, 8.813], [3.964, 0.919, 7.754], [6.753, 10.747, 5.625], [5.196, 8.269, 5.882], [0.761, 9.643, 7.486], [9.688, 2.498, 9.132], [3.305, 9.176, 8.037], [1.646, 8.348, 10.156], [7.902, 5.183, 8.738], [0.043, 1.437, 1.761], [8.871, 10.133, 8.567], [4.0, 3.67, 7.518], [6.039, 10.197, 8.448], [8.202, 0.956, 10.439], [0.504, 0.224, 9.872], [5.498, 6.39, 3.891], [1.339, 1.519, 7.237], [8.516, 6.944, 4.666], [7.26, 1.787, 7.673], [9.518, 1.238, 6.984], [3.007, 3.491, 0.276], [1.973, 9.861, 1.753], [2.915, 7.158, 2.192], [6.973, 2.455, 5.001], [0.825, 6.229, 0.812], [5.492, 4.458, 9.684], [5.563, 7.306, 8.869], [4.253, 9.072, 10.854], [7.862, 7.733, 10.289]], "Sn": [[3.031, 5.24, 1.496], [10.377, 7.813, 4.482], [10.587, 5.168, 2.155], [8.36, 2.818, 3.515], [4.4, 2.382, 1.323], [10.907, 2.937, 7.679], [3.504, 7.774, 9.609], [1.098, 8.19, 1.208], [3.191, 2.221, 6.369], [6.635, 6.046, 10.135], [7.358, 8.806, 8.717], [7.305, 6.399, 2.894]]}}, "run_times": ["r²SCAN response to a field in our DFT code, 4 runs (98 to 101 atoms): 29 to 31 s each on one H100."]}